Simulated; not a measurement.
{"formula": "Ag2S2O7", "space_group": "P-1", "property": "band gap under pressure", "method": {"name": "r²SCAN, from cells of slightly less and more volume with the shape and atoms relaxed, at 0 K", "program": "dft", "known_error": "In our tests of r²SCAN on nine mostly stiff crystals without moments, the gap's dE/d ln V was on average 1.0 eV from the measured one and its dE/dP 7 meV per GPa, though a soft crystal's error per GPa can be many times that."}, "notes": ["The remaining notes are on the crystal's structure and ground state.", "r²SCAN puts Cu's and Ag's filled d levels too high, so such a compound's gap is typically 0.8 to 1.5 eV too narrow, and can close."], "caution": "Some of these results are doubtful; see the notes after them.", "structure": {"cell": {"a": 6.783, "b": 6.818, "c": 6.924, "alpha": 87.13, "beta": 63.37, "gamma": 85.08}, "sites": [["Ag", "2i", 0.2022, 0.3806, 0.2889], ["Ag", "2i", 0.205, 0.8697, 0.9328], ["S", "2i", 0.2895, 0.3759, 0.777], ["S", "2i", 0.3012, 0.8766, 0.3793], ["O", "2i", 0.1431, 0.9025, 0.6031], ["O", "2i", 0.1612, 0.4405, 0.663], ["O", "2i", 0.1804, 0.2393, 0.9578], ["O", "2i", 0.2374, 0.7498, 0.2573], ["O", "2i", 0.3836, 0.5313, 0.8376], ["O", "2i", 0.3941, 0.0557, 0.2632], ["O", "2i", 0.4931, 0.2481, 0.5909]], "relaxed_in": "r²SCAN", "starting_structure": "a calculated one from the Materials Project"}, "values": {"gap_slope_with_pressure_meV_per_GPa": null, "gap_slope_with_log_volume_eV": null, "least_direct_gap_slope_with_log_volume_eV": null, "hydrostatic_bulk_modulus_GPa": 37.8}, "ground_state": {"method": "r²SCAN", "program": "dft", "energy_above_hull_meV_per_atom": 0, "band_gap_eV": 2.99, "magnetic_order": "none"}, "notes_on_the_results": {"notes": ["With 2% less and more volume (steps of 0.02 in ln V), and the shape and atoms relaxed, the pressure changes by +0.78 and −0.73 GPa, which is a bulk modulus of 37.8 GPa. Each 1% of volume changes a by 0.01%, b by 0.41% and c by 0.19%, and the angles too.", "The r²SCAN gap changes by +20 meV when squeezed and by −34 meV when stretched. Those make no single slope. The squeezed side alone gives a dE/d ln V of −1.00 eV and the stretched side −1.70, and neither counts as a result.", "The least direct gap changes by +36 meV when squeezed and by −28 meV when stretched. Those make no single slope. The squeezed side alone gives a dE/d ln V of −1.82 eV and the stretched side −1.40, and neither counts as a result."]}, "run_times": {"this_property": ["r²SCAN relaxation in a fixed cell, 11 runs (22 atoms, 150 k-points): from 34 s (5 steps) to 52 s (7 steps) on 16 vCPUs (AMD EPYC), summing to 8.1 min.", "r²SCAN single point with band energies, 3 runs (22 atoms, bands at 69 k-points): from 10 s (36 k-points) to 13 s (48 k-points) on 16 vCPUs (AMD EPYC), summing to 34 s.", "Together these used 2.3 vCPU-hours."]}}